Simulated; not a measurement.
{"formula": "FePd4Cu3", "space_group": "P4/mmm", "property": "orbital make-up of the electronic states", "method": {"name": "r²SCAN, with Löwdin's projections of the states", "program": "our DFT code", "known_error": "In our tests on 61 crystals, our DFT code and VASP agreed within 0.05 eV on a centre and 1 point on a share nine times in ten, but another choice of orbitals often changes a share by 10 to 60% of itself, and typically moves a centre by 0.1 eV, or by 0.3 for an early metal's d and 0.7 for a metal's p."}, "notes": ["Our DFT code projects the states on free atoms' orbitals, made orthogonal by Löwdin's method, and our own script averages over energy, so counts and shares are approximate.", "A shell's centre is the mean energy of the middle 80% of its filled states, over all its element's atoms, and its marks are the means around their 10% and 90% points. Its count includes its share of the bonds, so a formally empty shell has one too.", "Energies are from the Fermi level, and states are counted down to −12 eV. A shell may have gaps between its marks, so its centre is a mean and needn't be a level. Weight in a distant band can pull a mark far out, and the centre too.", "Densities of states are of both spins, and are converged to about 5%, except beside narrow peaks and in dips. Those at the Fermi level are averaged over about 0.1 eV, so beside a steep edge they take in its tail.", "The rest of the states lies in shells that aren't named, such as most elements' outer s, or in no orbital, as between the atoms. Most metals' empty p shells aren't projected on, so their neighbours' counts and shares take in part of that weight.", "The remaining notes are on the crystal's structure and ground state.", "r²SCAN can give a metal moments that are too large, or that the real one lacks, and can choose the wrong order."], "structure": {"cell": {"a": 4.18, "c": 6.118}, "sites": [["Fe", "1a", 0, 0, 0], ["Pd", "4i", 0, 0.5, 0.2499], ["Cu", "1b", 0, 0, 0.5], ["Cu", "1c", 0.5, 0.5, 0], ["Cu", "1d", 0.5, 0.5, 0.5]], "relaxed_in": "r²SCAN", "starting_structure": "a calculated one from the Alexandria database"}, "values": {"filled_shells": {"Fe 3d": {"electrons_per_atom": 6.3, "centre_eV": -3.97, "lower_mark_eV": -5.5, "upper_mark_eV": -1.2}, "Pd 4d": {"electrons_per_atom": 9.4, "centre_eV": -3.01, "lower_mark_eV": -5.0, "upper_mark_eV": -1.0}, "Cu 3d": {"electrons_per_atom": 9.8, "centre_eV": -2.19, "lower_mark_eV": -4.0, "upper_mark_eV": -1.0}}, "states_at_the_fermi_level_per_eV_per_atom": 0.27, "mean_states_per_eV_per_atom_in_ranges_from_the_fermi_level": {"−1.5 to 0 eV": 1.44, "−0.3 to 0 eV": 0.34, "0 to 0.3 eV": 0.26, "0 to 1.5 eV": 0.52}, "shares_at_the_fermi_level_percent": {"Fe 3d": 27, "Pd 4d": 24, "Cu 3d": 15, "the rest": 34}, "states_at_the_fermi_level_per_eV_per_atom_of_its_element": {"Fe 3d": 0.58, "Pd 4d": 0.13, "Cu 3d": 0.11}}, "ground_state": {"method": "r²SCAN", "program": "our DFT code", "energy_above_hull_meV_per_atom": 0, "magnetic_order": "ferromagnetic"}, "notes_on_the_results": {"notes": ["Within 1.5 eV of the Fermi level the density of states, per eV and atom and averaged over about 0.1 eV, is highest (3.61) at the lower end of that range. Within 1.5 eV of the Fermi level it is lowest (0.25) at +0.15 eV."]}, "run_times": {"this_property": ["Our DFT code, r²SCAN single point with density of states (8 atoms, 486 k-points, 2,816-point k-mesh for the density of states, spin-polarised): 34 s on 16 vCPUs (AMD EPYC)."]}}